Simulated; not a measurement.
{"formula": "LiRhSn4", "space_group": "I4/mcm", "property": "plasma frequency and Fermi velocity", "method": {"name": "r²SCAN", "program": "The DFT code and BoltzTraP2 26.3.1", "known_error": "In our tests on 28 metals, its plasma frequencies missed the measured ones by 13% in the median and were mostly too high, most of all in the magnets Fe and FeSn, at 1.7 and 2.6 times the measured."}, "notes": ["BoltzTraP2 interpolated the bands from 10736 irreducible k-points. The sums over the Fermi surface are at 300 K, without spin–orbit coupling. The plasma frequency is Drude's, unscreened. All electrons are taken to have one mean free path λ, which isn't calculated. Correlations that make electrons heavier are left out."], "values": {"plasma_frequency_eV": 3.26, "rms_fermi_velocity_1e5_m_per_s": 6.57, "resistivity_times_mean_free_path_1e-16_ohm_m2": 33.9, "lowest_plasma_frequency_eV": 2.26, "highest_plasma_frequency_eV": 4.64, "resistivity_times_mean_free_path_along_best_axis_1e-16_ohm_m2": 19.0, "resistivity_times_mean_free_path_along_worst_axis_1e-16_ohm_m2": 55.9}, "structure": {"cell": {"a": 6.639, "c": 11.406}, "sites": [["Li", "4c", 0, 0, 0], ["Rh", "4a", 0, 0, 0.25], ["Sn", "16l", 0.1594, 0.6594, 0.1362]], "relaxed_in": "r²SCAN", "starting_structure": "a measured one from the Crystallography Open Database"}, "ground_state": {"method": "r²SCAN", "program": "dft", "energy_above_hull_meV_per_atom": 0, "magnetic_order": "none"}, "notes_on_the_results": {"notes": ["The plasma frequency is 2.26 eV in the ab plane and 4.64 along c, with a root mean square of 3.26. On their own k-mesh, these sums have 0.20 states per eV and atom at the Fermi level.", "The resistivity times λ is 55.9 × 10⁻¹⁶ Ω m² in the ab plane and 19.0 along c, with a harmonic mean of 33.9."]}, "run_times": {"this_property": ["r²SCAN single point with band energies (12 atoms, 200 k-points, bands at 38 k-points): 28 s on 4 vCPUs (AMD EPYC).", "r²SCAN single point with band energies, 20 runs (12 atoms, 200 k-points): from 9 s (bands at 84 k-points) to 75 s (bands at 1,534 k-points) on 16 vCPUs (AMD EPYC), summing to 13 min.", "BoltzTraP2, band interpolation and Boltzmann transport, 5 runs (12 atoms, 7 bands): from 7 s (38 irreducible k-points) to 17 s (1,352 irreducible k-points) on 4 vCPUs (AMD EPYC), summing to 50 s.", "BoltzTraP2, band interpolation and Boltzmann transport, 2 runs (12 atoms, 7 bands): 83 s (3,649 irreducible k-points) and 8.5 min (10,736 irreducible k-points) on 32 vCPUs (AMD EPYC).", "Together these used 8.9 vCPU-hours."]}}